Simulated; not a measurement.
{"formula": "SrCu2(BO3)2", "space_group": "I-42m", "property": "magnetic ground state among collinear orders", "method": {"name": "r²SCAN", "program": "dft", "known_error": "On insulators without a U in our tests, it told rightly whether a magnet has a net moment or is an antiferromagnet in 124 of 135, missed measured ordered moments by 0.4 μB on average, and gave an order to 9 of 22 that really have none."}, "notes": ["The moments are spins alone, and a site's is that within a sphere whose radius is about 0.4 of its atom's shortest bond.", "A label such as O2 counts that element's sites, in the structure's order."], "caution": "Some of these results are doubtful; see the notes after them.", "values": {"magnetic_order": "antiferromagnetic", "kind_of_order_is_decided_in_this_method": true, "net_moment_μB_per_formula_unit": 0.0, "site_moments_μB": {"Cu": [0.65, -0.65], "O2": [0.08, -0.08]}, "list_of_orders": [{"order": "spins opposed in all of the Cu–Cu pairs at 2.90 Å, half at 3.58 Å and half at 4.81 Å", "energy_meV_per_magnetic_atom": -15.3}, {"order": "the ground state's order (spins opposed in all of the Cu–Cu pairs at 2.90 Å, half at 3.58 Å and all at 4.81 Å)", "energy_meV_per_magnetic_atom": -15.2}, {"order": "spins opposed in all of the Cu–Cu pairs at 2.90 Å, half at 3.58 Å and none at 4.81 Å", "energy_meV_per_magnetic_atom": -15.1}, {"order": "spins opposed in none of the Cu–Cu pairs at 2.90 Å, all at 3.58 Å and none at 4.81 Å", "energy_meV_per_magnetic_atom": -15.0}, {"order": "parallel spins", "energy_meV_per_magnetic_atom": 0}]}, "structure": {"cell": {"a": 8.994, "c": 6.689}, "sites": [["Sr", "4c", 0, 0.5, 0], ["Cu", "8i", 0.1149, 0.1149, 0.2203], ["B", "8i", 0.2042, 0.2042, 0.759], ["O", "8i", 0.0984, 0.0984, 0.7911], ["O", "16j", 0.1462, 0.3281, 0.244]], "relaxed_in": "r²SCAN", "starting_structure": "a measured one from the Crystallography Open Database"}, "measured": ["Measurements find no magnetic order, at low temperatures, by magnetic susceptibility, on a single crystal (with spin-singlet dimers and a spin gap; Kudo et al., arXiv:cond-mat/0409178, 2004)."], "ground_state": {"method": "r²SCAN", "program": "dft", "energy_above_hull_meV_per_atom": 35}, "notes_on_the_results": {"notes": ["By their coarse meshes of k-points, the list's energies can be several meV off.", "Spins are opposed in all of the Cu–Cu pairs at 2.92 Å and in half at 3.60 Å. The spins form alternating (100) layers, 2.1 to 2.4 Å apart.", "This is the lowest state found from 11 collinear starts. The list's distances and energies, per Cu, are from rougher runs with fewer k-points, on the structure relaxed from parallel spins. With the two compared states relaxed and with the full k-points, this state lies 16.4 meV per Cu below parallel spins. The order that is lowest in the list has no final run to set against this one, so the pattern of the opposed spins is in doubt. The list leaves out further states, from −14.7 up.", "By our own fit to the orders' energies, the couplings compete. So a non-collinear order, which this search leaves out, may be lower.", "Without a U, the gap in r²SCAN of a compound with moments on an open d shell can be several times too narrow."]}}